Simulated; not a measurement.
{"layers_of": "O", "formula": "O", "series": "Only the coverage changes.", "face": "Al₃Ti(110)", "about": "Part of a network of reactions for the thermal atomic layer deposition of Al3Ti on itself. The slab was cut from the crystal at rev-vdW-DF2's lattice (a = 3.833, c = 8.610 Å), and is 8.1 Å thick, with its lowest 57% of atoms held and Al outermost. In rev-vdW-DF2 it had the lowest surface energy of 23 endings of 9 low-index faces that aren't polar, each in its smallest cell, at chemical potentials midway between those of the film's equilibria with its two neighbouring solids. In rev-vdW-DF2's tests of this slab with Cl, CO and an adatom, a finer k-mesh than the energies' moved an energy of adsorption by up to 0.03 eV (1.9%), a wider cell (where the site was the same) by 0.007 eV (0.5%), and more held layers by 0.07 eV (4.5%), where the percentages are of those energies' mean size.", "method": "Plane-wave PAW DFT in our DFT code. rev-vdW-DF2 made the structures and vibrations, from starts that learned potentials proposed, and r²SCAN+rVV10, optB88-vdW and RPBE are single points on those structures. optB88-vdW is close kin to rev-vdW-DF2, so their agreement shows little. RPBE has no dispersion, so it binds large fragments too weakly, to the slab and to each other. A star marks what is adsorbed. Energies are electronic, with no zero-point energy unless they say so. PET-MAD ran with D3 dispersion. The slab is Al66Ti18, with its lowest 48 atoms held, in a cell of 1.40 nm² by 22.5 Å, with a dipole correction. Its k-mesh is 2×2 shifted for structures and 3×3 shifted for energies, which are extrapolated from a Gaussian smearing of 0.2 eV. Each energy had a search for lower electronic states. rev-vdW-DF2's also tested for a magnet, and the other methods have spin only where it found one. Each layer is the lowest that was found with every copy whole and touching the slab, and with no atom of the slab over about 1.8 Å from its site. It has to repeat with the cell, so an order that doesn't fit is missed. Copies may not come within bonding distance, of about 1.25 single bonds, except by metal, Si or B atoms, or as bare P. Nothing here tests a layer against breaking up, or against a compound of the film.", "known_errors": ["Against 9 binding energies of H, O and small molecules on Ru, Rh and Ir, derived from measurements, the mean absolute error was 0.33 eV (29% of the mean size) in rev-vdW-DF2, 0.49 (43%) in r²SCAN+rVV10, 0.33 (29%) in optB88-vdW and 0.29 (25%) in RPBE. In rev-vdW-DF2, all of them were too strong. RPBE's error is mostly that of NH₃ and two alkanes, which it binds too weakly or not at all. In rev-vdW-DF2, 7 differences between them of over 0.2 eV (0.61 on average) were 25% off, and 100% had the right sign. So rev-vdW-DF2 missed our pass mark (0.2 eV and 25%, with differences under 50% off and 85% right in sign). Trends between faces are barely tested. No measured case had a halogen, a precursor or a large ligand, or was on Mo or a compound.", "Against the 7 densest layers seen in vacuum on Ru and Rh, the mean absolute error was 0.10 of a layer (17% of the mean size) in rev-vdW-DF2, 0.14 (23%) in r²SCAN+rVV10, 0.10 (17%) in optB88-vdW and 0.08 (14%) in RPBE. Ours end where one more molecule binds by under 30 kT, partly at assumed temperatures, and Cl's and Br's were 56% and 31% too dense in rev-vdW-DF2, though slow sticking may limit the measured ones. Against 2 measured falls of binding with coverage on Ru, the mean absolute error was 0.18 eV (41% of the mean size) in rev-vdW-DF2, 0.15 (34%) in r²SCAN+rVV10, 0.18 (40%) in optB88-vdW and 0.07 (16%) in RPBE. So rev-vdW-DF2 met our pass mark (20% in the layers, and 0.2 eV and 50% in the falls). No measured case was of a large ligand, or on Mo or a compound.", "For 42 random fragments and faces, a search twice as long from another seed differed by 0.010 eV a copy on average over 216 counts (4% of their mean change with coverage), and 0.24 at worst, where no atom of the slab had moved by over 0.8 Å. Where one had, it was 0.037 eV a copy on average over 69 counts (11% of their mean change with coverage), and 0.23 at worst.", "In 54 random cases with no spin in the narrower cells, VASP's r²SCAN+rVV10 gave the changes in a copy's mean energy with coverage within 0.011 eV of this program's on average (2.4% of their mean size), and 0.05 eV at worst."], "search": "At each count the learned potential PET-MAD began 64 to 96 relaxations, of ordered and random arrangements and of changes to the lowest. Another learned potential also ranked the lowest, with short anneals. DFT relaxed up to 4 of each count, and a lower one may exist.", "reaction": "½ O2(g) → O*", "how_to_read": "A further copy's energy is the mean for those added since the row before. Structures have z from the clean slab's highest atom. Only the last listed copy vibrates, with everything else still, and it needn't be a typical one.", "clean_face_in_rev-vdW-DF2": {"sides_Å": [[10.84, 0.0], [-2.71, 12.91]], "repeats_of_its_smallest_cell": 6, "work_function_eV": 4.3, "highest_atoms_Å": "Ti 2.71 0.00 -1.28; Ti 8.13 0.00 -1.28; Ti 5.42 4.30 -1.28; Ti 0.00 4.30 -1.28; Ti 2.71 8.61 -1.28; Ti 8.13 8.61 -1.28; Al 5.42 0.00 -1.10; Al 0.00 0.00 -1.10; Al 8.13 4.30 -1.10; Al 2.71 4.30 -1.10; Al 5.42 8.61 -1.10; Al 0.00 8.61 -1.10; Al 4.06 2.15 0.00; Al 9.49 2.15 0.00; Al 6.78 6.46 0.00; Al 1.36 6.46 0.00; Al 4.07 10.76 0.00; Al -1.36 10.76 0.00; Al 6.78 2.15 0.00; Al 1.35 2.15 0.00; Al -1.36 6.46 0.00; Al 4.07 6.46 0.00; Al 6.78 10.76 0.00; Al 1.36 10.76 0.00"}, "layers": [{"copies": 1, "per_nm²": 0.7, "each_further_copy_eV": {"rev-vdW-DF2": -4.27, "r²SCAN+rVV10": -4.37, "optB88-vdW": -4.42, "RPBE": -3.74, "range": "0.68 eV, 16% of their mean size (0.15 eV without RPBE)", "signs": "agree"}, "in_rev-vdW-DF2": {"copies_by_their_bonds": {"O to 2 Al and 1 Ti": 1}, "bonds_to_the_slab_Å": {"O–Al": "1.79", "O–Ti": "2.15"}, "mean_bader_charge_e": -1.65, "work_function_eV": 4.27, "largest_move_of_a_slab_atom_Å": 0.18, "the_last_copy's_wavenumbers_cm-1": "259 420 587", "structure_Å": "O 2.71 10.02 0.52"}}, {"copies": 3, "per_nm²": 2.1, "each_further_copy_eV": {"rev-vdW-DF2": -4.34, "r²SCAN+rVV10": -4.45, "optB88-vdW": -4.48, "RPBE": -3.8, "range": "0.68 eV, 16% of their mean size (0.14 eV without RPBE)", "signs": "agree"}, "mean_of_all_copies_eV": {"rev-vdW-DF2": -4.32, "r²SCAN+rVV10": -4.42, "optB88-vdW": -4.46, "RPBE": -3.78}, "in_rev-vdW-DF2": {"copies_by_their_bonds": {"O to 2 Al and 1 Ti": 3}, "bonds_to_the_slab_Å": {"O–Al": "1.78 to 1.80", "O–Ti": "2.11 to 2.20"}, "to_the_nearest_other_copy_Å": "5.13 to 5.75", "mean_bader_charge_e": -1.65, "work_function_eV": 4.21, "largest_move_of_a_slab_atom_Å": 0.2, "the_last_copy's_wavenumbers_cm-1": "281 417 575", "structure_Å": "O 5.42 2.89 0.51; O 2.71 10.06 0.56; O -0.01 5.71 0.50"}}, {"copies": 6, "per_nm²": 4.3, "each_further_copy_eV": {"rev-vdW-DF2": -4.09, "r²SCAN+rVV10": -4.27, "optB88-vdW": -4.22, "RPBE": -3.63, "range": "0.64 eV, 16% of their mean size (0.18 eV without RPBE)", "signs": "agree"}, "mean_of_all_copies_eV": {"rev-vdW-DF2": -4.21, "r²SCAN+rVV10": -4.34, "optB88-vdW": -4.34, "RPBE": -3.7}, "in_rev-vdW-DF2": {"copies_by_their_bonds": {"O to 2 Al and 1 Ti": 5, "O to 2 Al": 1}, "bonds_to_the_slab_Å": {"O–Al": "1.72 to 1.78", "O–Ti": "2.15 to 2.22"}, "to_the_nearest_other_copy_Å": "2.76 to 3.32", "work_function_eV": 4.5, "largest_move_of_a_slab_atom_Å": 0.24, "the_last_copy_is_bonded": "O to 2 Al", "the_last_copy's_wavenumbers_cm-1": "124 545 680", "structure_Å": "O -0.01 5.76 0.64; O 0.00 11.48 0.53; O 5.42 5.73 0.62; O -0.06 2.98 0.62; O 5.48 2.96 0.62; O 2.71 1.82 1.20"}}, {"copies": 9, "per_nm²": 6.4, "each_further_copy_eV": {"rev-vdW-DF2": -4.16, "r²SCAN+rVV10": -4.32, "optB88-vdW": -4.29, "RPBE": -3.63, "range": "0.69 eV, 17% of their mean size (0.16 eV without RPBE)", "signs": "agree"}, "mean_of_all_copies_eV": {"rev-vdW-DF2": -4.19, "r²SCAN+rVV10": -4.34, "optB88-vdW": -4.32, "RPBE": -3.68}, "in_rev-vdW-DF2": {"copies_by_their_bonds": {"O to 2 Al and 1 Ti": 7, "O to 2 Al": 1, "O to 3 Al": 1}, "bonds_to_the_slab_Å": {"O–Al": "1.72 to 1.84", "O–Ti": "2.08 to 2.34"}, "to_the_nearest_other_copy_Å": "2.51 to 3.24", "work_function_eV": 4.62, "largest_move_of_a_slab_atom_Å": 0.23, "the_last_copy_is_bonded": "O to 2 Al and 1 Ti", "the_last_copy's_wavenumbers_cm-1": "193 481 623", "structure_Å": "O 2.77 1.44 0.67; O 8.11 1.40 0.65; O 2.70 10.44 1.19; O 0.01 3.38 0.68; O 2.66 7.25 0.64; O -0.07 11.59 0.59; O 5.47 11.55 0.60; O 10.88 0.91 0.27; O 5.52 5.72 0.69"}}, {"copies": 12, "per_nm²": 8.6, "mean_of_all_copies_eV": {"rev-vdW-DF2": -4.27, "r²SCAN+rVV10": -4.41, "optB88-vdW": -4.43, "RPBE": -3.73}, "in_rev-vdW-DF2": {"copies_by_their_bonds": {"O to 2 Al and 1 Ti": 6, "O to 2 Al": 4, "O to 3 Al and 1 Ti": 2}, "bonds_to_the_slab_Å": {"O–Al": "1.70 to 2.02", "O–Ti": "1.92 to 2.35"}, "to_the_nearest_other_copy_Å": "2.64 to 2.96", "copies_under_a_slab_atom": 3, "work_function_eV": 4.85, "largest_move_of_a_slab_atom_Å": 1.08, "the_last_copy_is_bonded": "O to 2 Al", "the_last_copy's_wavenumbers_cm-1": "166 577 697", "structure_Å": "O 2.56 7.33 0.72; O -1.39 12.50 -0.17; O 4.19 0.45 -0.11; O -1.32 9.87 -0.78; O 7.08 4.89 -0.07; O 5.57 2.83 0.59; O 0.19 10.67 1.46; O 8.26 7.41 0.58; O 1.60 4.59 0.10; O 2.61 2.31 1.41; O 7.89 10.68 1.35; O 5.36 6.57 1.42"}}, {"copies": 15, "per_nm²": 10.7, "mean_of_all_copies_eV": {"rev-vdW-DF2": -4.35, "r²SCAN+rVV10": -4.48, "optB88-vdW": -4.5, "RPBE": -3.81}, "in_rev-vdW-DF2": {"copies_by_their_bonds": {"O to 2 Al and 1 Ti": 7, "O to 2 Al": 5, "O to 3 Al and 1 Ti": 2, "O to 3 Al": 1}, "bonds_to_the_slab_Å": {"O–Al": "1.67 to 1.99", "O–Ti": "1.90 to 2.43"}, "to_the_nearest_other_copy_Å": "2.63 to 3.10", "copies_under_a_slab_atom": 5, "work_function_eV": 4.84, "largest_move_of_a_slab_atom_Å": 1.69, "the_last_copy_is_bonded": "O to 2 Al", "the_last_copy's_wavenumbers_cm-1": "204 435 773", "structure_Å": "O 10.27 3.37 1.54; O 5.28 11.80 0.86; O 6.89 8.03 -0.16; O -1.34 12.12 -0.34; O 4.10 0.62 -0.05; O -1.25 9.30 -0.16; O 6.81 5.50 -0.86; O 5.45 3.03 0.54; O 0.34 10.83 1.55; O 8.27 5.91 1.51; O 4.33 9.08 -0.08; O 7.28 13.47 0.25; O 2.50 2.60 1.50; O 8.13 10.98 1.81; O 5.19 6.26 1.26"}}, {"copies": 18, "per_nm²": 12.9, "mean_of_all_copies_eV": {"rev-vdW-DF2": -4.37, "r²SCAN+rVV10": -4.52, "optB88-vdW": -4.53, "RPBE": -3.82}, "in_rev-vdW-DF2": {"copies_by_their_bonds": {"O to 2 Al": 7, "O to 2 Al and 1 Ti": 7, "O to 3 Al and 1 Ti": 4}, "bonds_to_the_slab_Å": {"O–Al": "1.67 to 2.02", "O–Ti": "1.89 to 2.47"}, "to_the_nearest_other_copy_Å": "2.57 to 2.81", "copies_under_a_slab_atom": 9, "work_function_eV": 5.2, "largest_move_of_a_slab_atom_Å": 1.62, "the_last_copy_is_bonded": "O to 2 Al", "the_last_copy's_wavenumbers_cm-1": "184 421 833", "structure_Å": "O 2.42 6.75 1.67; O 10.71 2.94 0.92; O 5.17 11.64 0.76; O 6.74 7.48 -0.87; O 4.12 3.50 -0.34; O -1.19 12.14 -0.31; O 4.16 0.72 -0.16; O -1.18 9.46 -0.30; O 6.85 4.91 -0.12; O 5.83 2.22 1.51; O 0.43 10.57 1.65; O 8.45 6.82 1.22; O 6.84 10.10 -0.70; O 1.75 4.59 0.07; O 7.18 13.04 -0.02; O 2.77 2.36 1.85; O 8.18 10.91 1.74; O 5.40 6.97 1.54"}}, {"copies": 21, "per_nm²": 15.0, "mean_of_all_copies_eV": {"rev-vdW-DF2": -4.38, "r²SCAN+rVV10": -4.53, "optB88-vdW": -4.55, "RPBE": -3.83}, "in_rev-vdW-DF2": {"copies_by_their_bonds": {"O to 2 Al": 7, "O to 2 Al and 1 Ti": 7, "O to 3 Al and 1 Ti": 6, "O to 3 Al": 1}, "bonds_to_the_slab_Å": {"O–Al": "1.67 to 2.02", "O–Ti": "1.95 to 2.51"}, "to_the_nearest_other_copy_Å": "2.51 to 2.96", "copies_under_a_slab_atom": 9, "work_function_eV": 5.5, "largest_move_of_a_slab_atom_Å": 1.65, "the_last_copy_is_bonded": "O to 2 Al and 1 Ti", "the_last_copy's_wavenumbers_cm-1": "271 442 722", "structure_Å": "O 8.20 11.11 1.18; O 2.41 12.12 0.44; O 6.46 8.91 0.21; O 2.81 9.65 0.59; O 1.28 0.67 -0.20; O -1.33 8.74 0.22; O 5.62 2.10 1.42; O 3.91 1.41 -0.73; O -0.26 3.03 0.60; O 2.49 6.18 1.39; O 0.06 10.84 -0.30; O 0.24 10.38 2.20; O 5.42 6.49 1.58; O 8.19 7.62 2.34; O 7.88 6.68 -0.03; O 1.11 8.00 -0.36; O 2.56 2.41 1.65; O 4.07 4.19 0.05; O -0.41 5.90 0.72; O 6.93 4.02 -0.14; O 5.33 11.62 0.59"}}, {"copies": 24, "per_nm²": 17.1, "mean_of_all_copies_eV": {"rev-vdW-DF2": -4.4, "r²SCAN+rVV10": -4.57, "optB88-vdW": -4.57, "RPBE": -3.83}, "in_rev-vdW-DF2": {"copies_by_their_bonds": {"O to 3 Al and 1 Ti": 8, "O to 2 Al and 1 Ti": 7, "O to 2 Al": 7, "O to 3 Al": 2}, "bonds_to_the_slab_Å": {"O–Al": "1.68 to 2.14", "O–Ti": "1.83 to 2.37"}, "to_the_nearest_other_copy_Å": "2.44 to 2.93", "copies_under_a_slab_atom": 13, "work_function_eV": 5.6, "largest_move_of_a_slab_atom_Å": 1.74, "the_last_copy_is_bonded": "O to 2 Al", "the_last_copy's_wavenumbers_cm-1": "241 633 647", "structure_Å": "O 3.53 4.39 -0.11; O 1.61 0.46 0.11; O 0.13 2.92 0.38; O 3.95 1.51 -0.83; O 5.50 3.17 0.65; O 1.08 5.44 -0.76; O 2.71 6.69 1.34; O 2.53 12.28 0.45; O 9.57 0.61 0.01; O -0.23 6.47 1.71; O 5.57 6.01 0.64; O 0.19 10.81 2.19; O 8.19 11.27 0.72; O 0.10 10.89 -0.35; O 8.26 2.52 1.66; O 6.91 1.37 -0.74; O 1.02 7.99 -0.46; O 2.66 9.76 0.53; O 8.19 6.66 0.06; O 5.27 11.19 1.07; O -1.37 8.89 0.42; O 7.78 7.60 2.41; O 6.47 8.72 0.13; O 11.09 1.36 2.41"}}, {"copies": 27, "per_nm²": 19.3, "mean_of_all_copies_eV": {"rev-vdW-DF2": -4.44, "r²SCAN+rVV10": -4.62, "optB88-vdW": -4.6, "RPBE": -3.86}, "in_rev-vdW-DF2": {"copies_by_their_bonds": {"O to 3 Al and 1 Ti": 8, "O to 2 Al": 7, "O to 2 Al and 1 Ti": 7, "O to 3 Al": 4, "O to 3 Al and 2 Ti": 1}, "bonds_to_the_slab_Å": {"O–Al": "1.68 to 2.17", "O–Ti": "1.94 to 2.50"}, "to_the_nearest_other_copy_Å": "2.42 to 2.92", "copies_under_a_slab_atom": 12, "work_function_eV": 5.41, "moment_of_the_cell_μB": 1.03, "largest_move_of_a_slab_atom_Å": 1.73, "the_last_copy_is_bonded": "O to 3 Al and 1 Ti", "the_last_copy's_wavenumbers_cm-1": "299 438 635", "structure_Å": "O 2.56 2.15 1.59; O 10.53 1.35 2.01; O 1.12 -0.04 0.01; O 4.02 3.15 -0.26; O 8.31 3.06 0.98; O 1.47 12.99 0.04; O 5.48 2.02 1.88; O 2.59 7.82 0.68; O 7.68 0.55 0.68; O -0.08 7.80 0.40; O 4.42 6.63 -0.85; O 8.38 6.37 1.64; O -0.17 10.99 1.42; O 6.57 2.76 -0.87; O 5.27 6.56 1.89; O 6.70 5.13 -0.20; O 8.14 9.88 0.42; O 5.86 10.91 1.67; O 1.46 10.02 -0.72; O 2.84 11.03 1.73; O 3.93 11.64 -0.81; O 4.73 9.31 0.01; O 6.77 7.92 0.02; O 1.03 2.91 -0.24; O 0.07 5.28 0.51; O 2.63 5.34 0.94; O 9.67 1.22 -0.73"}}], "denser_layers": "With 28 copies PET-MAD's relaxations left no such layer: two copies came within bonding distance (19 starts); one of the slab's atoms left its site (13 starts). DFT didn't try that count. So the last row is where the search ended, and a real layer may saturate before or after it.", "unevenness": "In rev-vdW-DF2 these counts lie above patches of a thinner and a denser layer: 3 (0.36 eV a cell), 6 (1.39 eV a cell), 9 (2.23 eV a cell), 12 (1.95 eV a cell), 15 (1.37 eV a cell), 18 (1.17 eV a cell), 21 (1.14 eV a cell), 24 (0.78 eV a cell). Either the copies gather into islands, or the denser layer rebuilds the face, or the cell or the search missed a lower arrangement.", "whether_the_methods_agree_on_further_copies": {"margin_eV": 0.05, "on_each_member's_sign": {"agree": 4, "disagree": 0}, "on_each_pair's_order": {"agree": 4, "disagree": 0, "too_close_to_tell": 2}}, "doubts": ["Some of these results are doubtful; see the notes after them."], "notes_on_the_results": {"doubts": ["The layer of 27 has a moment in r²SCAN+rVV10 that differs from rev-vdW-DF2's by over 2 μB, so that energy may include the slab's own magnetism.", "With 12, 15, 18, 21, 24, 27 in the cell, atoms of the slab move by up to 1.7 Å, which the listed structures don't show. So those energies include a lifting of atoms or a rebuilding of the face, which wasn't searched for itself. They can lie several eV a cell above the lowest, so no further copy's energy is listed between such a row and the next."]}, "run_times": ["a search for a fragment's layers with the learned potential PET-MAD (114 atoms): 5,443 s on 16 vCPUs (AMD EPYC).", "anneals by molecular dynamics, and relaxations with a learned potential, and not DFT, 10 runs (85 to 111 atoms): 78 to 141 s each on one shared H100.", "relaxations with a learned potential, and not DFT, 10 runs (85 to 111 atoms): 1 to 4 s each on one shared H100.", "rev-vdW-DF2 relaxation of a slab in our DFT code, 40 runs (84 to 111 atoms): 22 to 188 s each on 16 vCPUs (AMD EPYC, Intel Xeon).", "rev-vdW-DF2 single point on a slab in our DFT code, with a search for lower electronic states, 12 runs (84 to 111 atoms): 23 to 535 s each on 16 vCPUs (AMD EPYC).", "r²SCAN+rVV10 single point on a slab in our DFT code, with a search for lower electronic states, 10 runs (84 to 108 atoms): 110 to 261 s each on 16 vCPUs (AMD EPYC, Intel Xeon).", "optB88-vdW single point on a slab in our DFT code, with a search for lower electronic states, 10 runs (84 to 108 atoms): 43 to 111 s each on 16 vCPUs (AMD EPYC).", "RPBE single point on a slab in our DFT code, with a search for lower electronic states, 10 runs (84 to 108 atoms): 31 to 54 s each on 16 vCPUs (AMD EPYC, Intel Xeon).", "rev-vdW-DF2 force constants of an adsorbate by finite differences in our DFT code, 10 runs (85 to 111 atoms): 90 to 123 s each on 16 vCPUs (AMD EPYC).", "r²SCAN+rVV10 single point on a slab in our DFT code, with a search for lower electronic states (111 atoms): 584 s on 32 vCPUs (AMD EPYC).", "optB88-vdW single point on a slab in our DFT code, with a search for lower electronic states (111 atoms): 152 s on 32 vCPUs (Intel Xeon).", "RPBE single point on a slab in our DFT code, with a search for lower electronic states (111 atoms): 274 s on 32 vCPUs (AMD EPYC)."]}